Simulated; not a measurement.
{"material": "amorphous SiO₂/largely crystalline HfO₂ with an oxide layer of 75% Ca and 25% Sn", "family": "dipole layers between amorphous silica and largely crystalline hafnia", "design": {"dopant": "Sn", "codopant": "Ca", "share": 75}, "added_cations_1e14_per_cm2": {"Ca": 5.44, "Sn": 1.81}, "method": "Learned potentials made this structure. NEP89 quenched the two films, and PET-MAD relaxed them, and then, with every mass set to 25 u, melted the middle of the stack at 5000 K, held it at 3200 K for 4.5 ps, cooled it to 1400 K in 9 ps and then to 100 K, and relaxed it. r²SCAN at 500 eV (PAW, Γ point, dipole correction) then relaxed it for up to 12 steps, towards 0.12 eV/Å. Atoms tagged 0 stayed where the potentials put them, and those tagged 2 moved as one body. The undoped stacks' and crystalline oxides' values were calculated beforehand in the DFT code, with the same PAW files. A threshold shift is the vacuum step of a blank, which is the same stack with a layer of HfO₂, less this stack's.", "check_against_measurements": "This method missed its check: for six elements, differences between mean shifts were 0.32 V off, where 0.25 was allowed and predicting no change gives 0.44. That supports a large change's direction, and not its size. The other quantities are unchecked. No measured shift was compared for Ca. No measured shift was compared for Sn.", "limits": "There is no silicon channel, gate metal or fixed charge, and the layer was put at the interface by hand. The potentials have no explicit long-range electrostatics. PET-MAD's energies favour large dipoles more than r²SCAN's do, so it probably exaggerates differences between layers. The slab's free faces can set its gap. The melt's height is fixed by an assumed volume for each oxide, which the added thickness mostly repeats.", "note": "This is one small glass. Its step scatters from glass to glass by 0.6 to 1.2 V, depending on the layer, so only the mean of many is a prediction. A state's shares are as the DFT code divides it among the atoms, and another division would give other shares.", "zero_of_the_shifts": "The blank only adds HfO₂ to HfO₂, which should shift nothing, yet its vacuum step lies 0.26 ± 0.05 V from that of the stack with no layer, for an unknown cause. So the zero of these shifts is unsure by about that much, and those from the blank were mostly more negative than the measured ones.", "threshold_shift_of_all_cells_V": {"mean": -0.666, "standard_error": 0.08, "cells": 123, "mean_from_the_stack_with_no_layer": -0.394}, "r2SCAN": {"vacuum_step_hafnia_less_silica_eV": -0.937, "slab_gap_eV": 3.071, "highest_filled_state_shares": {"Si": 0.0, "O": 0.94, "Hf": 0.02, "Ca": 0.03, "Sn": 0.01}, "lowest_empty_state_shares": {"Si": 0.05, "O": 0.53, "Hf": 0.02, "Ca": 0.03, "Sn": 0.37}, "threshold_shift_V": -0.896, "largest_force_left_eV_per_angstrom": 0.095, "dopants": {"Ca": {"effective_coordination_number": 5.5, "oxygen_bond_angstrom": 2.35, "share_of_its_oxygens_on_Si": 0.58, "share_of_its_oxygens_on_Hf": 0.5}, "Sn": {"effective_coordination_number": 4.67, "oxygen_bond_angstrom": 2.005, "share_of_its_oxygens_on_Si": 0.6, "share_of_its_oxygens_on_Hf": 0.2}}, "Si_O_Si_bridges": 40, "oxygens_on_one_Si": 16, "O_O_bonds": 0}, "structure_from_the_learned_potentials": {"cell_angstrom": [10.5, 10.5, 29.0], "elements": "Si O O O O Si O Si O O O O O O O O Si O O O O Si Si O Si Si Si Si O O O O O O O O O Si O O O Si Si O O O Si O Si Si Si Si O O Si O O O O O O O Si Si O O Si Si O Si O O Hf O O O Hf O O Hf O Hf Hf Hf O O O Hf Hf Hf O O O O O O O O O O O Hf O Hf Hf O O O Hf Hf O Hf O Hf O O O O O Hf Hf O O O O O Hf O O O O Hf Hf O Hf O O O O O O O Hf Hf O Ca O Ca Sn O O Ca Ca O O Ca Sn O O Ca O O", "tags": "111110011001101000000000011101110111111111001001100110110110101100000001212111111121211212121212122122221121111111212222212221112212211122221222111111111111111111", "positions_angstrom": [[1.897, 9.469, 11.235], [3.857, 5.416, 11.007], [8.823, 2.564, 16.22], [5.412, 8.318, 18.194], [4.345, 0.326, 10.49], [8.188, 0.898, 6.919], [1.486, 5.811, 5.27], [3.82, 1.073, 11.831], [2.636, 8.005, 11.104], [5.612, 6.841, 7.267], [10.018, 4.666, 8.53], [8.218, 3.058, 10.163], [0.11, 4.201, 14.664], [2.063, 1.444, 7.89], [8.637, 8.917, 10.598], [3.98, 1.221, 5.942], [5.26, 0.381, 6.512], [0.76, 6.857, 7.586], [5.217, 0.581, 8.113], [10.128, 4.132, 6.023], [8.543, 2.496, 7.246], [6.962, 6.324, 8.065], [1.515, 7.2, 6.179], [6.756, 0.891, 6.107], [4.861, 9.972, 9.221], [5.375, 8.276, 16.542], [9.38, 2.116, 10.854], [10.161, 9.968, 14.658], [9.312, 0.175, 5.945], [3.444, 2.698, 11.461], [6.722, 6.379, 13.691], [4.544, 4.256, 13.325], [3.102, 7.544, 6.393], [0.39, 9.301, 11.753], [5.874, 3.657, 11.087], [4.762, 1.178, 13.126], [6.236, 9.352, 9.812], [10.132, 5.748, 14.915], [1.811, 10.213, 9.808], [10.452, 1.63, 9.666], [6.685, 5.352, 9.344], [7.922, 5.493, 13.129], [1.259, 4.335, 5.984], [4.125, 8.691, 8.528], [1.548, 5.817, 9.867], [7.865, 5.227, 7.2], [2.407, 1.551, 6.26], [9.089, 9.357, 13.44], [2.451, 6.341, 11.152], [0.943, 5.465, 8.407], [9.067, 4.085, 7.278], [7.724, 9.14, 9.261], [9.183, 9.801, 15.964], [0.387, 9.993, 7.809], [9.339, 9.702, 11.831], [9.313, 6.278, 13.602], [1.448, 0.438, 5.564], [8.852, 0.734, 11.546], [7.984, 5.282, 11.543], [7.754, 7.709, 8.498], [9.971, 2.912, 12.154], [8.077, 10.421, 8.264], [7.215, 4.328, 10.491], [4.443, 4.047, 11.72], [0.643, 8.482, 5.627], [5.111, 9.277, 6.188], [0.287, 9.986, 6.186], [4.492, 8.036, 7.071], [2.027, 2.975, 5.526], [0.948, 0.635, 8.81], [1.867, 4.512, 7.487], [1.877, 5.917, 12.558], [8.452, 9.684, 22.191], [2.869, 4.36, 18.416], [4.572, 9.677, 23.678], [2.823, 7.759, 18.128], [1.218, 0.85, 19.89], [0.394, 8.029, 17.658], [2.557, 0.099, 12.216], [2.044, 7.833, 16.227], [8.124, 4.467, 18.16], [6.82, 7.854, 19.584], [0.618, 0.922, 23.288], [4.268, 2.611, 18.449], [7.337, 0.935, 21.908], [1.02, 9.189, 15.007], [0.359, 6.253, 19.644], [5.869, 0.93, 23.302], [9.398, 6.15, 18.242], [3.209, 6.168, 22.197], [2.602, 9.76, 20.108], [1.763, 9.67, 23.716], [8.15, 6.2, 20.024], [4.572, 6.171, 23.679], [7.434, 9.677, 20.184], [1.764, 6.167, 23.716], [0.106, 9.568, 19.745], [7.017, 6.183, 23.73], [1.767, 2.668, 23.715], [2.852, 6.213, 20.102], [4.622, 4.427, 21.714], [0.62, 7.92, 23.293], [4.618, 0.925, 21.716], [0.619, 4.42, 23.292], [4.045, 6.047, 18.273], [5.717, 2.777, 20.052], [4.575, 2.679, 23.671], [8.303, 7.98, 18.175], [9.464, 2.649, 18.233], [1.578, 8.009, 19.639], [3.272, 5.966, 16.347], [6.829, 1.077, 19.711], [5.633, 6.178, 19.681], [1.375, 4.48, 19.713], [9.865, 0.934, 21.704], [2.866, 2.285, 19.947], [9.869, 7.928, 21.709], [4.622, 7.919, 21.719], [9.822, 9.683, 23.662], [5.868, 4.43, 23.304], [8.455, 6.183, 22.197], [6.398, 9.302, 15.868], [7.34, 7.931, 21.911], [7.018, 2.681, 23.724], [7.014, 9.681, 23.721], [0.348, 2.73, 19.858], [6.729, 4.463, 19.664], [8.263, 0.808, 18.258], [2.091, 0.92, 21.9], [9.823, 6.178, 23.67], [3.574, 2.366, 16.641], [8.453, 2.684, 22.193], [3.208, 9.671, 22.199], [0.326, 0.967, 18.013], [9.595, 9.684, 17.985], [5.54, 1.011, 18.22], [9.866, 4.432, 21.708], [2.095, 7.918, 21.907], [7.339, 4.437, 21.913], [2.091, 4.419, 21.902], [0.19, 4.376, 17.916], [9.825, 2.68, 23.664], [5.87, 7.927, 23.306], [3.207, 2.671, 22.194], [2.413, 2.884, 14.348], [7.866, 7.874, 15.07], [9.06, 6.024, 16.133], [1.949, 4.049, 16.235], [9.357, 2.706, 14.262], [5.414, 4.31, 18.004], [7.91, 4.047, 13.912], [6.963, 4.515, 16.126], [6.967, 0.858, 16.337], [3.936, 8.447, 15.748], [8.21, 2.673, 19.998], [1.514, 3.755, 12.628], [4.276, 2.461, 14.636], [10.344, 1.015, 14.224], [6.047, 2.606, 15.398], [4.501, 6.322, 14.368], [5.898, 6.727, 16.266], [1.005, 6.425, 15.298]]}, "structure_after_r2SCAN": {"cell_angstrom": [10.5, 10.5, 29.0], "elements": "Si O O O O Si O Si O O O O O O O O Si O O O O Si Si O Si Si Si Si O O O O O O O O O Si O O O Si Si O O O Si O Si Si Si Si O O Si O O O O O O O Si Si O O Si Si O Si O O Hf O O O Hf O O Hf O Hf Hf Hf O O O Hf Hf Hf O O O O O O O O O O O Hf O Hf Hf O O O Hf Hf O Hf O Hf O O O O O Hf Hf O O O O O Hf O O O O Hf Hf O Hf O O O O O O O Hf Hf O Ca O Ca Sn O O Ca Ca O O Ca Sn O O Ca O O", "tags": "111110011001101000000000011101110111111111001001100110110110101100000001212111111121211212121212122122221121111111212222212221112212211122221222111111111111111111", "positions_angstrom": [[1.843, 9.447, 11.219], [3.807, 5.376, 10.889], [8.454, 2.558, 15.989], [5.014, 8.217, 17.893], [4.306, 0.304, 10.48], [8.188, 0.898, 6.919], [1.486, 5.811, 5.27], [3.716, 1.064, 11.781], [2.607, 8.008, 11.009], [5.612, 6.841, 7.267], [10.018, 4.666, 8.53], [8.075, 2.963, 9.989], [-0.223, 4.26, 14.457], [2.063, 1.444, 7.89], [8.644, 8.833, 10.528], [3.98, 1.221, 5.942], [5.26, 0.381, 6.512], [0.76, 6.857, 7.586], [5.217, 0.581, 8.113], [10.128, 4.132, 6.023], [8.543, 2.496, 7.246], [6.962, 6.324, 8.065], [1.515, 7.2, 6.179], [6.756, 0.891, 6.107], [4.861, 9.972, 9.221], [5.005, 8.242, 16.243], [9.261, 2.081, 10.718], [9.842, 10.014, 14.56], [9.312, 0.175, 5.945], [3.309, 2.659, 11.337], [6.377, 6.409, 13.296], [4.373, 4.196, 13.214], [3.102, 7.544, 6.393], [0.338, 9.274, 11.731], [5.757, 3.571, 10.99], [4.617, 1.221, 13.093], [6.238, 9.364, 9.814], [9.76, 5.79, 14.732], [1.788, 10.227, 9.814], [10.423, 1.647, 9.601], [6.544, 5.293, 9.246], [7.617, 5.501, 12.902], [1.259, 4.335, 5.984], [4.125, 8.691, 8.528], [1.477, 5.779, 9.906], [7.865, 5.227, 7.2], [2.407, 1.551, 6.26], [8.895, 9.337, 13.3], [2.466, 6.359, 11.102], [0.943, 5.465, 8.407], [9.067, 4.085, 7.278], [7.713, 9.139, 9.239], [8.788, 9.796, 15.784], [0.387, 9.993, 7.809], [9.281, 9.669, 11.741], [8.979, 6.321, 13.404], [1.448, 0.438, 5.564], [8.772, 0.677, 11.376], [7.901, 5.189, 11.352], [7.754, 7.709, 8.498], [9.763, 2.919, 12.018], [8.077, 10.421, 8.264], [7.082, 4.233, 10.351], [4.328, 3.983, 11.618], [0.643, 8.482, 5.627], [5.111, 9.277, 6.188], [0.287, 9.986, 6.186], [4.492, 8.036, 7.071], [2.027, 2.975, 5.526], [0.948, 0.635, 8.81], [1.867, 4.512, 7.487], [2.011, 6.004, 12.579], [7.956, 9.651, 21.943], [2.42, 4.331, 18.178], [4.075, 9.644, 23.429], [2.424, 7.765, 17.937], [0.757, 0.821, 19.652], [-0.016, 8.04, 17.478], [2.504, 0.05, 12.208], [1.68, 7.865, 16.043], [7.678, 4.442, 17.923], [6.38, 7.814, 19.335], [0.121, 0.89, 23.04], [3.829, 2.593, 18.218], [6.841, 0.902, 21.66], [0.719, 9.296, 14.926], [-0.1, 6.219, 19.431], [5.372, 0.897, 23.054], [8.955, 6.111, 18.03], [2.713, 6.136, 21.949], [2.145, 9.736, 19.857], [1.266, 9.638, 23.468], [7.685, 6.165, 19.782], [4.075, 6.139, 23.431], [7.014, 9.644, 19.904], [1.267, 6.135, 23.468], [-0.359, 9.551, 19.557], [6.52, 6.151, 23.482], [1.27, 2.636, 23.467], [2.375, 6.173, 19.864], [4.125, 4.395, 21.466], [0.123, 7.888, 23.044], [4.121, 0.892, 21.468], [0.122, 4.388, 23.043], [3.596, 6.03, 18.094], [5.253, 2.744, 19.816], [4.078, 2.647, 23.423], [7.87, 7.934, 17.942], [9.021, 2.626, 18.007], [1.11, 7.988, 19.402], [2.91, 5.965, 16.146], [6.373, 1.047, 19.456], [5.176, 6.159, 19.486], [0.925, 4.444, 19.471], [9.368, 0.902, 21.456], [2.405, 2.271, 19.704], [9.372, 7.896, 21.461], [4.125, 7.887, 21.471], [9.325, 9.651, 23.414], [5.372, 4.398, 23.056], [7.958, 6.151, 21.949], [6.005, 9.312, 15.601], [6.843, 7.899, 21.663], [6.521, 2.649, 23.476], [6.518, 9.649, 23.473], [-0.115, 2.703, 19.628], [6.272, 4.429, 19.425], [7.814, 0.802, 18.014], [1.594, 0.888, 21.652], [9.326, 6.146, 23.422], [3.086, 2.312, 16.425], [7.956, 2.652, 21.945], [2.711, 9.638, 21.95], [-0.128, 0.925, 17.795], [9.125, 9.645, 17.812], [5.085, 0.975, 17.98], [9.37, 4.399, 21.46], [1.599, 7.886, 21.659], [6.843, 4.404, 21.665], [1.595, 4.387, 21.654], [-0.247, 4.357, 17.687], [9.329, 2.647, 23.416], [5.374, 7.895, 23.058], [2.711, 2.639, 21.945], [2.094, 2.964, 14.099], [7.468, 7.896, 14.762], [8.659, 6.028, 15.917], [1.558, 4.071, 16.02], [9.052, 2.746, 14.079], [4.954, 4.316, 17.789], [7.581, 4.07, 13.721], [6.557, 4.567, 15.89], [6.587, 0.853, 16.077], [3.552, 8.426, 15.492], [7.736, 2.656, 19.753], [1.266, 3.889, 12.407], [3.916, 2.485, 14.521], [10.01, 1.046, 14.085], [5.629, 2.66, 15.371], [4.071, 6.325, 14.068], [5.589, 6.746, 15.868], [0.613, 6.501, 15.097]]}, "run_times": ["melt and quench of 2 cells with the learned potential PET-MAD, 64 runs (162 atoms): 1,901 to 6,134 s each on 4 vCPUs (AMD EPYC, Intel Xeon).", "r²SCAN relaxation, 128 runs (162 atoms): 123 to 1,045 s each on 16 vCPUs (AMD EPYC, Intel Xeon).", "HSE06 single point, 4 runs (162 atoms): 644 to 1,051 s each on 16 vCPUs (Intel Xeon)."]}